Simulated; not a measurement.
{"molecule": "Ru(CO)3(PH3)", "what": "The cross section and rate for the ionisation of tricarbonyl(phosphine)ruthenium by electrons, with its polarisability, in the gas", "formula": "C3H3O3PRu", "ligands": {"CO": "carbonyl", "PH3": "phosphine"}, "about": "Each species is calculated as one molecule in vacuum, in its lowest form found. Molecules are chosen to fill series, and some have never been made.", "series": ["The ions of M(CO)3(PH3), in the gas", "The ions of Ru(CO)3L (L neutral), in the gas", "The ions of Ru(CO)ₙ(PH3), in the gas"], "method": {"structure": "The lowest form found of the neutral, a singlet, from starts that the learned potential OrbMol-v2 proposed. It was relaxed in ωB97X-D3(BJ), in PySCF.", "cross_section": "The binary-encounter-Bethe (BEB) model of Kim and Rudd (Phys. Rev. A 50, 3954), a formula with no fitted constant, on the binding and kinetic energies of Hartree–Fock orbitals from PySCF 2.15.1. Those are in def2-TZVP. The level with the largest share (99%) of the orbital that ωB97X-D3(BJ)'s ion lacks is moved to ωB97M-V's vertical ionisation energy, as is any that lies above that, and the others keep Hartree–Fock's energies, which are often too deep. The rates depend strongly on those levels, so they're rougher than the peak. It's the total over all the ions that a collision gives, but leaves out excitation followed by autoionisation. Orbitals of like energies are listed together. Atoms beyond Ne have that basis uncontracted, and SBKJC core potentials, after Huo and Kim (Chem. Phys. Lett. 319, 576). Ionisation from those cores is left out.", "on_G₀W₀'s_levels": "The same sum, on ωB97X-D3(BJ)'s orbitals in that basis, with their binding energies from PySCF's G₀W₀ (density-fitted, by analytic continuation), and with no level moved. Each estimates a band of the photoelectron spectrum, without spin–orbit coupling, though beyond about 20 eV a real band often breaks up into satellites. Levels that DFT puts deeper than 40 eV only keep DFT's energies, and are marked so. A level's make-up is Löwdin's, in the free atoms' orbitals.", "dipole_and_polarisability": "ωB97M-V without its VV10 term, in PySCF, with all electrons in x2c-TZVPPall and diffuse functions. The polarisability is the electronic part alone, from the dipole in small static fields."}, "checks_against_measurements": ["On 1 measured peak cross section of a transition metal's compound, BEB on Hartree–Fock's levels is off by 0.30 Å² (2.0%), but that is too few to judge. BEB on G₀W₀'s levels is off by 9.7%.", "The rates, and the cross sections away from the peak, aren't checked.", "On 23 measured first photoelectron bands of transition metals' compounds (mostly closed shells), G₀W₀ is off by a mean of 0.25 eV (2.6%) and at most 0.7 eV, which passes the limit of 5% that was set beforehand. Their deeper levels aren't checked.", "On 16 measured polarisabilities (of hydrides, halides, three metallocenes and OsO4), ωB97M-V is off by a mean of 0.31 Å³ (3.6%), which passes the limit of 6% that was set beforehand, as do its trends. It had no case like this one, so this counts as unchecked."], "vertical_ionisation_energy_eV": {"ωB97M-V": 7.63, "PBE0-D3(BJ)": 7.77, "r²SCAN-D4": 7.9, "B2GP-PLYP-D3(BJ)": 8.12, "CCSD(T)": 7.89}, "Hartree–Fock_orbitals_[binding_eV,kinetic_eV,electrons]": [[8.6, 54.1, 2], [8.8, 55.8, 2, "moved to the ionisation energy"], [10.0, 59.5, 2], [10.8, 58.2, 2], [12.6, 24.2, 2], [15.4, 25.5, 2], [15.6, 18.0, 2], [16.3, 50.7, 2], [16.9, 51.7, 6], [17.3, 51.4, 6], [17.6, 49.3, 2], [18.2, 49.4, 2], [21.4, 69.2, 4], [21.9, 65.6, 2], [24.6, 10.8, 2], [40.6, 77.4, 6], [59.3, 59.3, 6], [86.7, 37.0, 2], [309.3, 436.2, 6], [561.6, 794.4, 6]], "BEB_cross_section_Å²": {"8 eV": 0.0611, "10 eV": 0.593, "12 eV": 1.45, "15 eV": 2.88, "20 eV": 5.95, "30 eV": 11.4, "50 eV": 16.2, "70 eV": 17.6, "100 eV": 17.5, "200 eV": 14.5, "500 eV": 8.83, "1000 eV": 5.43}, "its_peak": {"eV": 82, "Å²": 17.7}, "BEB_rate_coefficient_for_Maxwellian_electrons_m³_per_s": {"kT = 2 eV": {"value": 7.6e-16, "with_the_methods'_highest_and_lowest_ionisation_energies": [6.5e-16, 7.6e-16]}, "kT = 3 eV": {"value": 4.6e-15, "with_the_methods'_highest_and_lowest_ionisation_energies": [4.1e-15, 4.6e-15]}, "kT = 5 eV": {"value": 2.5e-14, "with_the_methods'_highest_and_lowest_ionisation_energies": [2.3e-14, 2.5e-14]}, "kT = 10 eV": {"value": 1.2e-13, "with_the_methods'_highest_and_lowest_ionisation_energies": [1.2e-13, 1.2e-13]}}, "on_G₀W₀'s_levels": {"G₀W₀_levels_[binding_eV,kinetic_eV,electrons,make-up]": [[7.6, 56.6, 2, "73% Ru 4d"], [7.8, 55.4, 2, "60% Ru 4d"], [8.5, 59.6, 2, "81% Ru 4d"], [9.5, 59.1, 2, "72% Ru 4d, 20% O 2p"], [11.8, 26.9, 2, "59% P 3p"], [14.0, 43.5, 2, "21% C 2s"], [14.7, 38.6, 2, "30% O 2p, 23% P 3p"], [14.8, 19.8, 2, "46% H 1s, 43% P 3p"], [15.2, 51.2, 8, "59% O 2p, 27% C 2p"], [15.6, 53.2, 6, "43% O 2p, 25% C 2p"], [15.9, 47.7, 2, "53% O 2p, 34% C 2p"], [18.4, 68.8, 4, "48% O 2p, 21% C 2s"], [18.7, 62.8, 2, "39% O 2p, 26% C 2s"], [22.1, 10.7, 2, "57% P 3s, 35% H 1s"], [34.2, 78.6, 6, "58% O 2s"], [52.6, 59.8, 6, "98% Ru 4p", "DFT's"], [76.1, 37.3, 2, "94% Ru 4s", "DFT's"], [282.7, 435.4, 6, "99% C 1s", "DFT's"], [524.8, 793.7, 6, "100% O 1s", "DFT's"]], "BEB_cross_section_Å²": {"8 eV": 0.0889, "10 eV": 0.997, "12 eV": 2.1, "15 eV": 3.84, "20 eV": 8.05, "30 eV": 14.3, "50 eV": 19.4, "70 eV": 20.7, "100 eV": 20.5, "200 eV": 16.7, "500 eV": 10.1, "1000 eV": 6.17}, "its_peak": {"eV": 78, "Å²": 20.8}, "BEB_rate_coefficient_for_Maxwellian_electrons_m³_per_s": {"kT = 2 eV": 1.1e-15, "kT = 3 eV": 6.5e-15, "kT = 5 eV": 3.3e-14, "kT = 10 eV": 1.5e-13}, "agreement": "Its first level, at 7.61 eV, is within 1% of ωB97M-V's vertical ionisation energy without its spin–orbit shift. Its peak is 17% above that on Hartree–Fock's levels, and its rate at kT = 3 eV is 41% above theirs."}, "in_ωB97M-V": {"dipole_moment_D": 3.86, "mean_polarisability_Å³": 17.2}, "atoms_in_ωB97X-D3(BJ)_Å": "Ru 0.000 0.000 0.000; C -1.719 -0.529 -0.607; O -2.758 -0.668 -1.069; C -0.729 0.598 1.657; O -1.152 0.937 2.659; C 1.146 1.512 -0.080; O 1.693 2.503 -0.248; P 0.960 -0.850 -1.945; H 0.158 -1.293 -3.012; H 1.738 -2.013 -1.776; H 1.882 -0.092 -2.688", "run_times": ["ωB97X-D3(BJ) relaxations of a neutral species, with its vibrations, and its single points in four functionals and with spin–orbit coupling, and its ions at that structure, its Hartree–Fock orbitals and its dipole in small fields, in PySCF (11 atoms): 1,412 s on 8 vCPUs (AMD EPYC).", "ωB97X-D3(BJ) single points of a neutral and its cation, with the neutral's Hartree–Fock orbitals and G0W0 levels, in PySCF (11 atoms): 193 s on 8 vCPUs (AMD EPYC)."]}